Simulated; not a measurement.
{"formula": "Cs2PbPdCl6", "space_group": "Fm-3m", "property": "Bader charges", "method": {"name": "r²SCAN+rVV10, with Bader's analysis of the density", "program": "our DFT code", "known_error": "In our tests on over 100 crystals, our DFT code's and VASP's mean charges of an element differed by 0.01 e in the median, and by about 0.3 e at most, in perchlorates, where our DFT code's match a calculation with all the electrons."}, "notes": ["A Bader charge is not an oxidation state: in a salt it's usually smaller, and in an alloy it also counts how the atoms share the space.", "Our own script averages the atoms' charges, and gives any maximum of the density on a bond between two like atoms of a non-metal or metalloid to those atoms.", "The values leave out spin–orbit coupling.", "The remaining notes are on the crystal's structure and ground state.", "Without a U, the gap in r²SCAN+rVV10 of a compound with moments on an open d shell can be several times too narrow.", "r²SCAN+rVV10 can choose the wrong magnetic order, or give one to a crystal that really has none."], "structure": {"cell": {"a": 10.586}, "sites": [["Cs", "8c", 0.25, 0.25, 0.25], ["Pb", "4a", 0, 0, 0], ["Pd", "4b", 0.5, 0.5, 0.5], ["Cl", "24e", 0.2636, 0, 0]], "relaxed_in": "r²SCAN+rVV10", "starting_structure": "a calculated one from the Open Quantum Materials Database"}, "values": {"mean_charges_e": {"Cs": 0.88, "Pb": 1.32, "Pd": 0.85, "Cl": -0.66}, "mean_basin_volumes_Å3": {"Cs": 38.1, "Pb": 22.1, "Pd": 15.4, "Cl": 30.5}}, "ground_state": {"method": "r²SCAN+rVV10", "program": "our DFT code", "energy_above_hull_meV_per_atom": 24, "magnetic_order": "antiferromagnetic"}, "run_times": {"this_property": ["Our DFT code, r²SCAN+rVV10 single point with Bader charges (20 atoms, 64 k-points, spin-polarised): 73 s on 16 vCPUs (Intel Xeon)."]}}